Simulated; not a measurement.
{"formula": "Sc2Ni2Ga", "space_group": "Immm", "property": "plasma frequency and Fermi velocity", "method": {"name": "r²SCAN", "program": "The DFT code and BoltzTraP2 26.3.1", "known_error": "In our tests on 28 metals, its plasma frequencies missed the measured ones by 13% in the median and were mostly too high, most of all in the magnets Fe and FeSn, at 1.7 and 2.6 times the measured."}, "notes": ["BoltzTraP2 interpolated the bands from 1024 irreducible k-points. The sums over the Fermi surface are at 300 K, without spin–orbit coupling. The plasma frequency is Drude's, unscreened. All electrons are taken to have one mean free path λ, which isn't calculated. Correlations that make electrons heavier are left out."], "structure": {"cell": {"a": 4.079, "b": 5.107, "c": 7.561}, "sites": [["Sc", "4i", 0, 0, 0.2972], ["Ni", "4g", 0, 0.2691, 0], ["Ga", "2b", 0, 0.5, 0.5]], "relaxed_in": "r²SCAN", "starting_structure": "a calculated one from the Open Quantum Materials Database"}, "values": {"plasma_frequency_eV": 4.06, "rms_fermi_velocity_1e5_m_per_s": 4.19, "resistivity_times_mean_free_path_1e-16_ohm_m2": 13.4, "lowest_plasma_frequency_eV": 2.3, "highest_plasma_frequency_eV": 5.3, "resistivity_times_mean_free_path_along_best_axis_1e-16_ohm_m2": 9.16, "resistivity_times_mean_free_path_along_worst_axis_1e-16_ohm_m2": 35.8}, "ground_state": {"method": "r²SCAN", "program": "dft", "energy_above_hull_meV_per_atom": 0, "magnetic_order": "none"}, "notes_on_the_results": {"notes": ["The plasma frequency is 5.30 eV along a, 4.02 along c and 2.30 along b, with a root mean square of 4.06. On their own k-mesh, these sums have 0.57 states per eV and atom at the Fermi level.", "The resistivity times λ is 9.16 × 10⁻¹⁶ Ω m² along a, 11.6 along c and 35.8 along b, with a harmonic mean of 13.4."]}, "run_times": {"this_property": ["r²SCAN single point with band energies, 4 runs (5 atoms, 576 k-points): from 13 s (bands at 152 k-points) to 20 s (bands at 476 k-points) on 4 vCPUs (AMD EPYC), summing to 71 s.", "r²SCAN single point with band energies (5 atoms, 576 k-points, bands at 1,024 k-points): 10 s on 16 vCPUs (AMD EPYC).", "BoltzTraP2, band interpolation and Boltzmann transport, 3 runs (5 atoms): from 4 s (4 bands, 152 irreducible k-points) to 9 s (5 bands, 1,024 irreducible k-points) on 4 vCPUs (AMD EPYC), summing to 18 s.", "Together these used 8.6 vCPU-minutes."]}}